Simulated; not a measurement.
{"formula": "Cs2MgBr4", "space_group": "I4/mmm", "property": "band gap", "method": {"name": "HSE06, without phonons or spin–orbit coupling, but for the values that name the coupling", "program": "dft"}, "notes": ["Coordinates of k are in the reciprocal axes of the conventional cell."], "structure": {"cell": {"a": 5.348, "c": 17.565}, "sites": [["Cs", "4e", 0, 0, 0.3566], ["Mg", "2a", 0, 0, 0], ["Br", "4c", 0, 0.5, 0], ["Br", "4e", 0, 0, 0.1523]], "relaxed_in": "r²SCAN+rVV10", "starting_structure": "a calculated one, made by putting other elements into a structure from the Materials Project or the Crystallography Open Database and relaxing it with the learned potential PET-OMat"}, "values": {"band_gap_eV": 5.0, "gap_type": "indirect", "valence_top_at": "zone-boundary point k = (0.5, 0.5, 0)", "conduction_bottom_at": "Γ", "least_direct_gap_eV": 5.23, "least_direct_gap_at": "Γ", "band_gap_with_spin_orbit_eV": 4.93}, "ground_state": {"method": "r²SCAN+rVV10", "program": "dft", "energy_above_hull_meV_per_atom": 14, "band_gap_eV": 4.51, "magnetic_order": "none"}, "notes_on_the_results": {"notes": ["The gap with spin–orbit coupling is HSE06's, less the 0.07 eV that the coupling takes from the gap in r²SCAN on this structure."], "on_the_method": {"known_error": "In our tests on ten ionic halides to which it gave 4 to 6 eV, HSE06 was 1.1 to 2.6 eV narrower than the measured band gap."}}, "run_times": {"this_property": ["HSE06 single point with band energies (7 atoms, 32 k-points, bands at 2 k-points): 13 s on 16 vCPUs (AMD EPYC).", "r²SCAN single point, 2 runs (7 atoms): 5 s (36 k-points) and 7 s (147 k-points) on 4 vCPUs (Intel Xeon).", "r²SCAN single point with band energies, 2 runs (7 atoms, 36 k-points): 4 s (bands at 20 k-points) and 10 s (bands at 50 k-points) on 4 vCPUs (Intel Xeon).", "r²SCAN+SOC single point with band energies (7 atoms, 36 k-points, with a search for the band edges over many further k-points): 6 s on 16 vCPUs (Intel Xeon).", "Together these used 6.8 vCPU-minutes.", "Of these, the runs added for a study of the band edges with spin–orbit coupling (methods run: r²SCAN, r²SCAN+SOC) used 3.3 vCPU-minutes.", "A calculation may also rest on runs that weren't added for it."]}}